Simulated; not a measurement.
{"property": "hyperfine couplings of a paramagnetic defect, as ESR and ENDOR would see them", "host": "zinc-blende GaAs", "formula": "GaAs", "defect": "Ga on a site of As", "symbol": "Ga_As", "charge": 1, "spin_S": "3/2", "method": "Every coupling is calculated by DFT, and not measured, in the plane-wave PAW program VASP 6.6.1 (a patched build), with the tensors as in Szász, Hornos, Marsman and Gali (Phys. Rev. B 88, 075202). Each is under its method's name: the screened hybrid HSE06; DD-PBE0, an unscreened hybrid with a share of 1/ε∞ = 0.086 of exact exchange (with ε∞ from r²SCAN in our DFT code); the meta-GGA r²SCAN; or the GGA PBEsol. With less exact exchange a trapped carrier tends to spread further. The cell has 216 sites, on r²SCAN's lattice from our DFT code, with one mean-value k-point, a cutoff of 280 eV and the PAW files As_GW and Ga_GW. The starting structure and the spin came from an earlier search over sites, shapes and spins, in r²SCAN and HSE06 in our DFT code. HSE06 relaxed it at that spin, aiming at forces under 0.05 eV/Å. Each method was then made self-consistent at that one structure and spin, from HSE06's orbitals. To show the one k-point's error, which is probably smaller in the hybrids, PBEsol was also run on a 2×2×2 Monkhorst–Pack mesh. It leaves out the frozen core's polarisation at As and Ga. No quadrupole coupling is given for Ga, as the field gradient there depends too much on the PAW file or on spin–orbit coupling. No zero-field splitting is given, since this method can't give one for spins on heavier atoms or on separate anions. The calculation is scalar-relativistic, with no spin–orbit coupling, and so has no g shift and no orbital term. It has no vibrations either. Nuclear spins, moments and abundances are from EasySpin's table, after Stone (IAEA INDC(NDS)-0658 and 0650).", "lab_check": "For nuclei other than transition-metal guests' own, the method passed its check against 73 measured couplings of 45 centres: HSE06's median error in a coupling's size was 7%, with 65 within 30%. DD-PBE0's was 7%, r²SCAN's 10% and PBEsol's 19%. HSE06's median error in 16 measured quadrupole couplings' sizes was 8%, and 58 of 71 centres had the point group of their source's model. Signs weren't checked, and many of the measured values were read from abstracts or from others' tables. Another 8 measured centres have no finished calculation.", "known_error": "In tests in HSE06 on a few centres, the largest coupling of the atom with the most spin changed by up to 7% in a cell twice as large (5 centres, in SiC, AlN, Si₃N₄ and HfO₂), by up to 3% with a higher cutoff and finer grids (9 centres), and by under 1% when relaxed further (10). In the first two of those tests, weaker couplings changed by up to 11% and 6%. All of those were at the Γ point. For five more centres in smaller cells of InGaZnO₄, In₂O₃ and ZnO, three of them at a mean-value point, the higher cutoff and finer grids changed none by over 4%. In narrower gaps the spin reaches further, and the errors are larger: for Se⁺ in Si, in PBEsol, 512 sites on a mesh changed the nearest Si's coupling by about 20%, and a weaker one by over a factor of two. Each PAW file was tested on a few small radicals or free ions, against all-electron X2C in PySCF in the same functional, with the coupling's operator by our own code. Each isotope below has VASP's error in a for the worst test with s-like spin, and for the worst with pure p or d spin, whose a comes from polarisation alone, where there was such a test. Those errors are percentages of the all-electron HSE06 value, and a positive one lies on the side away from zero. With p or d spin, much of r²SCAN's and PBEsol's difference from HSE06 in a is this error in the core's treatment, so b and the atoms' spins compare the functionals more fairly. The field gradients weren't tested in that way. Quadrupole couplings of B, Zn, Ga, Ge and In may be somewhat off. Searching 61 defects again, with three times the random moves, found a lower state at 7 of their 183 stable charges (4%).", "definitions": "Couplings are for H = S·A·I, with the state's whole spin S, and include the sign of the isotope's magnetic moment. The isotropic part a is the contact term. The axial part b is half of the dipolar principal value of largest size, so an axial tensor has a + 2b along its axis and a − b across it. At g = 2, 28.0 MHz splits a line by 1 mT. Vzz is the electric field gradient's principal value of largest size, and η is |Vxx − Vyy|/|Vzz|. In the methods other than HSE06, b and Vzz are from the principal values whose axes lie nearest to HSE06's. An atom's spin is the net spin, in electrons, of all the space that is nearer to it than to any other atom, so a vacancy's is shared among its neighbours. The parts by angular momentum are those within its PAW sphere, which misses much of a diffuse orbital and can take in some of a neighbour's. Places are in Å from the defect's middle. They and the axes are in the Cartesian frame of the primitive cell below. A small v is a vacancy.", "notes": ["Another state, with S = 1/2, was relaxed too, and in HSE06 lies 0.05 eV below this one, which is too close to tell which is the ground state."], "structure_in_HSE06": {"in_words": "One Ga lies on a 4-fold site of As, with 4 Ga at 2.56 to 2.59 Å.", "atoms_as_element_x_y_z_spin": ["Ga 0.00 0.00 0.00 0.78", "Ga -1.47 -1.49 -1.47 0.21", "Ga -1.47 1.47 1.49 0.21", "Ga 1.49 1.47 -1.47 0.21", "Ga 1.50 -1.50 1.50 0.21"]}, "spin_on_all_atoms_by_element": {"HSE06": {"As": 1.08, "Ga": 1.92}, "DD-PBE0": {"As": 1.2, "Ga": 1.8}, "r²SCAN": {"As": 1.19, "Ga": 1.81}, "PBEsol": {"As": 1.3, "Ga": 1.7}, "PBEsol on the mesh": {"As": 1.3, "Ga": 1.7}}, "isotopes": {"⁶⁹Ga": {"I": "3/2", "γ/2π_MHz/T": 10.248, "Q_barn": 0.171, "natural_abundance_percent": 60.108, "tests_on_radicals": {"with s-like spin": {"all_electron_a_in_HSE06_MHz": 1783, "VASP's_error_percent": {"HSE06": 1, "r²SCAN": -4, "PBEsol": 1}}, "with pure p spin": {"all_electron_a_in_HSE06_MHz": -310, "VASP's_error_percent": {"HSE06": 6, "r²SCAN": 39, "PBEsol": 2}}, "VASP's_error_in_b_in_HSE06_percent": 3}}, "⁷⁵As": {"I": "3/2", "γ/2π_MHz/T": 7.315, "Q_barn": 0.314, "natural_abundance_percent": 100.0, "tests_on_radicals": {"with s-like spin": {"all_electron_a_in_HSE06_MHz": 1127, "VASP's_error_percent": {"HSE06": 2, "r²SCAN": -3, "PBEsol": 3}}, "with pure p spin": {"all_electron_a_in_HSE06_MHz": -25.0, "VASP's_error_percent": {"HSE06": 43, "r²SCAN": 218, "PBEsol": -30}}, "VASP's_error_in_b_in_HSE06_percent": 1}}}, "about_the_shells": "No symmetry was imposed on the runs. The approximate point group has those of the crystal's operations that keep the nearby atoms within 0.07 Å (0.2 Å in a flexible network, if its bonds match), and the main spins and their couplings within 15%, in HSE06 or on a mesh if one was run. Spins and tensors are averaged over it, since the supercell and its k-point often have less symmetry than the defect. Where they split like nuclei by more than that, the group found is too low. A shell is the nuclei of one element that lie about as far from the defect's middle and whose principal values match within about 5% of the largest, by symmetry or by chance. Its values are their mean, and its place, neighbours and axis are those of one of them. Only the defect's own atoms, those with the most spin and the most strongly coupled are given, and none that lies nearly as close to the defect's image in the next cell. The values are for one frozen structure, whose spin can be gathered on fewer atoms than ESR finds. A real centre that hops or tunnels between like distortions shows their average, and one on another of the host's sites may differ.", "approximate_point_group": "Td", "shells": [{"nucleus": "⁶⁹Ga", "count": 1, "role": "the defect's own and the one with the most spin in HSE06", "place_Å": "0.00 0.00 0.00", "neighbours": "4 Ga at 2.56 to 2.59 Å", "spin_on_each_atom": {"HSE06": 0.782, "DD-PBE0": 0.693, "r²SCAN": 0.718, "PBEsol": 0.611, "PBEsol on the mesh": 0.613}, "spin_in_its_sphere_in_HSE06": {"s": -0.008, "p": 0.639, "d": 0.029}, "isotropic_a_MHz": {"HSE06": -119, "DD-PBE0": -79.8, "r²SCAN": -154, "PBEsol": -31.4, "PBEsol on the mesh": -31.4}, "axial_b_MHz": {"HSE06": 0.0, "DD-PBE0": 0.0, "r²SCAN": 0.0, "PBEsol": 0.0, "PBEsol on the mesh": 0.0}, "principal_values_in_HSE06_MHz": [-119, -119, -119]}, {"nucleus": "⁶⁹Ga", "count": 4, "place_Å": "-1.47 1.47 1.49", "from_the_nearest_atom_with_the_most_spin_Å": 2.56, "neighbours": "3 As at 2.44 Å and 1 Ga at 2.56 Å", "spin_on_each_atom": {"HSE06": 0.208, "DD-PBE0": 0.189, "r²SCAN": 0.19, "PBEsol": 0.172, "PBEsol on the mesh": 0.172}, "spin_in_its_sphere_in_HSE06": {"s": 0.014, "p": 0.146, "d": 0.021}, "isotropic_a_MHz": {"HSE06": 56.6, "DD-PBE0": 59.4, "r²SCAN": 53.1, "PBEsol": 67.0, "PBEsol on the mesh": 66.9}, "axial_b_MHz": {"HSE06": 21.5, "DD-PBE0": 19.0, "r²SCAN": 20.4, "PBEsol": 16.4, "PBEsol on the mesh": 16.5}, "principal_values_in_HSE06_MHz": [99.6, 35.1, 35.1], "axis_of_b_in_HSE06": "-0.58 0.58 0.58"}, {"nucleus": "⁷⁵As", "count": 12, "place_Å": "2.86 -0.02 -2.84", "from_the_nearest_atom_with_the_most_spin_Å": 4.03, "neighbours": "4 Ga at 2.44 to 2.47 Å", "spin_on_each_atom": {"HSE06": 0.058, "DD-PBE0": 0.058, "r²SCAN": 0.059, "PBEsol": 0.058, "PBEsol on the mesh": 0.058}, "spin_in_its_sphere_in_HSE06": {"s": 0.002, "p": 0.032, "d": 0.001}, "isotropic_a_MHz": {"HSE06": 9.39, "DD-PBE0": 8.55, "r²SCAN": 12.9, "PBEsol": 9.69, "PBEsol on the mesh": 9.73}, "axial_b_MHz": {"HSE06": 6.97, "DD-PBE0": 6.72, "r²SCAN": 7.01, "PBEsol": 6.26, "PBEsol on the mesh": 6.3}, "principal_values_in_HSE06_MHz": [23.3, 2.58, 2.27], "axis_of_b_in_HSE06": "-0.70 0.17 0.70", "quadrupole_coupling_eQVzz/h_MHz": {"HSE06": 19.5, "DD-PBE0": 17.2, "r²SCAN": 17.2, "PBEsol": 15.1, "PBEsol on the mesh": 15.2}, "η_in_HSE06": 0.21}, {"nucleus": "⁶⁹Ga", "count": 12, "place_Å": "4.27 -4.27 1.43", "from_the_nearest_atom_with_the_most_spin_Å": 6.21, "neighbours": "4 As at 2.45 to 2.47 Å", "spin_on_each_atom": {"HSE06": 0.019, "DD-PBE0": 0.019, "r²SCAN": 0.02, "PBEsol": 0.02, "PBEsol on the mesh": 0.02}, "spin_in_its_sphere_in_HSE06": {"s": 0.002, "p": 0.014, "d": 0.004}, "isotropic_a_MHz": {"HSE06": 8.84, "DD-PBE0": 9.51, "r²SCAN": 9.53, "PBEsol": 11.2, "PBEsol on the mesh": 11.1}, "axial_b_MHz": {"HSE06": 2.17, "DD-PBE0": 2.13, "r²SCAN": 2.26, "PBEsol": 2.01, "PBEsol on the mesh": 2.02}, "principal_values_in_HSE06_MHz": [13.2, 6.77, 6.56], "axis_of_b_in_HSE06": "0.56 -0.56 0.61"}, {"nucleus": "⁷⁵As", "count": 12, "place_Å": "5.68 0.00 5.68", "from_the_nearest_atom_with_the_most_spin_Å": 8.03, "neighbours": "4 Ga at 2.45 Å", "spin_on_each_atom": {"HSE06": 0.017, "DD-PBE0": 0.018, "r²SCAN": 0.018, "PBEsol": 0.019, "PBEsol on the mesh": 0.019}, "spin_in_its_sphere_in_HSE06": {"s": 0.001, "p": 0.009}, "isotropic_a_MHz": {"HSE06": 4.92, "DD-PBE0": 4.76, "r²SCAN": 6.04, "PBEsol": 5.46, "PBEsol on the mesh": 5.38}, "axial_b_MHz": {"HSE06": 2.05, "DD-PBE0": 2.16, "r²SCAN": 2.24, "PBEsol": 2.18, "PBEsol on the mesh": 2.19}, "principal_values_in_HSE06_MHz": [9.02, 2.9, 2.85], "axis_of_b_in_HSE06": "0.67 0.30 0.67", "quadrupole_coupling_eQVzz/h_MHz": {"HSE06": 5.0, "DD-PBE0": 4.54, "r²SCAN": 4.53, "PBEsol": 4.0, "PBEsol on the mesh": 4.04}, "η_in_HSE06": 0.07}, {"nucleus": "⁶⁹Ga", "count": 12, "place_Å": "-1.41 -4.27 1.42", "from_the_nearest_atom_with_the_most_spin_Å": 4.72, "neighbours": "4 As at 2.45 to 2.46 Å", "spin_on_each_atom": {"HSE06": -0.002, "DD-PBE0": -0.001, "r²SCAN": -0.002, "PBEsol": 0.0, "PBEsol on the mesh": 0.0}, "spin_in_its_sphere_in_HSE06": {"s": -0.001, "p": -0.003, "d": 0.001}, "isotropic_a_MHz": {"HSE06": -4.11, "DD-PBE0": -3.64, "r²SCAN": -3.57, "PBEsol": -3.12, "PBEsol on the mesh": -3.13}, "axial_b_MHz": {"HSE06": -0.17, "DD-PBE0": -0.14, "r²SCAN": -0.2, "PBEsol": -0.11, "PBEsol on the mesh": -0.11}, "principal_values_in_HSE06_MHz": [-4.45, -4.1, -3.77]}, {"nucleus": "⁷⁵As", "count": 12, "place_Å": "2.84 5.66 -2.83", "from_the_nearest_atom_with_the_most_spin_Å": 6.94, "neighbours": "4 Ga at 2.45 to 2.46 Å", "spin_on_each_atom": {"HSE06": 0.002, "DD-PBE0": 0.004, "r²SCAN": 0.003, "PBEsol": 0.005, "PBEsol on the mesh": 0.005}, "spin_in_its_sphere_in_HSE06": {"p": 0.002}, "isotropic_a_MHz": {"HSE06": -0.56, "DD-PBE0": -0.44, "r²SCAN": -0.12, "PBEsol": -0.15, "PBEsol on the mesh": -0.19}, "axial_b_MHz": {"HSE06": 0.56, "DD-PBE0": 0.68, "r²SCAN": 0.65, "PBEsol": 0.76, "PBEsol on the mesh": 0.76}, "principal_values_in_HSE06_MHz": [-1.25, -0.99, 0.55], "axis_of_b_in_HSE06": "0.49 0.72 -0.49", "quadrupole_coupling_eQVzz/h_MHz": {"HSE06": -1.61, "DD-PBE0": -1.54, "r²SCAN": -1.49, "PBEsol": -1.53, "PBEsol on the mesh": -1.54}, "η_in_HSE06": 0.01}, {"nucleus": "⁷⁵As", "count": 12, "place_Å": "2.84 2.83 5.68", "from_the_nearest_atom_with_the_most_spin_Å": 6.95, "neighbours": "4 Ga at 2.45 Å", "spin_on_each_atom": {"HSE06": 0.003, "DD-PBE0": 0.004, "r²SCAN": 0.004, "PBEsol": 0.005, "PBEsol on the mesh": 0.005}, "spin_in_its_sphere_in_HSE06": {"p": 0.002}, "isotropic_a_MHz": {"HSE06": 0.33, "DD-PBE0": 0.39, "r²SCAN": 0.6, "PBEsol": 0.61, "PBEsol on the mesh": 0.59}, "axial_b_MHz": {"HSE06": 0.42, "DD-PBE0": 0.54, "r²SCAN": 0.5, "PBEsol": 0.63, "PBEsol on the mesh": 0.63}, "principal_values_in_HSE06_MHz": [1.17, -0.1, -0.09], "axis_of_b_in_HSE06": "0.53 0.53 0.67", "quadrupole_coupling_eQVzz/h_MHz": {"HSE06": 4.2, "DD-PBE0": 3.95, "r²SCAN": 3.84, "PBEsol": 3.73, "PBEsol on the mesh": 3.74}, "η_in_HSE06": 0.03}], "agreement_between_methods": {"about": "Each is against HSE06. The overlap is 1 − Σ|s − s′|/Σ(|s| + |s′|) over all atoms, and is 1 where their spins are the same. The counts and the mean are over the shells above that have a principal value of 5 MHz or more in HSE06, and the mean is of the changes' sizes, in the principal value whose axis lies nearest to that of HSE06's largest.", "DD-PBE0": {"overlap_of_the_atoms'_spins": 0.95, "shells_with_the_same_sign_of_a": "5 of 5", "same_strongest_shell": false, "mean_change_in_the_largest_principal_value_percent": 9}, "r²SCAN": {"overlap_of_the_atoms'_spins": 0.95, "shells_with_the_same_sign_of_a": "5 of 5", "same_strongest_shell": true, "mean_change_in_the_largest_principal_value_percent": 15}, "PBEsol": {"overlap_of_the_atoms'_spins": 0.9, "shells_with_the_same_sign_of_a": "5 of 5", "same_strongest_shell": false, "mean_change_in_the_largest_principal_value_percent": 21}}, "host_crystal": {"space_group": "F-43m", "primitive_cell_Å": ["2.8340 -2.8341 0.0000", "-2.8340 0.0000 -2.8340", "2.8340 2.8341 0.0000"], "supercell_matrix": [[3, 6, 3], [3, 0, 3], [3, 0, -3]], "nearest_image_Å": 17}, "run_times": ["a rough start in PBEsol or PBEsol+U, an HSE06 relaxation, and the couplings in HSE06 and then in the three other methods, and in PBEsol on a mesh, in VASP (216 atoms): 5,894 s on 32 vCPUs (AMD EPYC).", "a rough start in PBEsol or PBEsol+U and an HSE06 relaxation of the other state, in VASP (216 atoms): 2,380 s on 32 vCPUs (AMD EPYC)."]}